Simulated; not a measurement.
{"formula": "RbGaSiO4", "space_group": "P31c", "property": "electric field gradients and quadrupole couplings", "method": {"name": "r²SCAN", "program": "dft", "known_error": "In our tests on 74 crystals, 83 quadrupole couplings of various elements lay typically 10% from the measured ones, and within 25% four times in five, though small ones can be far off."}, "notes": ["The gradients are for atoms at rest. Vzz is the tensor's principal value of largest size. A coupling is the size of eQVzz/h, for the isotope's tabulated quadrupole moment Q (Stone, IAEA, INDC(NDS)-0833, 2021). A site's number counts its element's sites in the structure's order.", "The remaining notes are on the crystal's structure and ground state.", "The gap in r²SCAN is typically 20 to 30% too narrow, by our tests."], "caution": "The crystal's structure or ground state is in some doubt; see the notes after the results.", "values": {"sites": {"Rb": {"Vzz_1e21_V_per_m2": -2.82, "asymmetry": 0.0, "isotope": "87Rb", "quadrupole_coupling_size_MHz": 9.11, "highest_NQR_line_MHz": 4.56}, "Ga": {"Vzz_1e21_V_per_m2": 1.83, "asymmetry": 0.0, "Vzz_axis": "along c (towards a neighbouring O)", "isotope": "69Ga", "quadrupole_coupling_size_MHz": 7.57, "highest_NQR_line_MHz": 3.79}, "Si": {"Vzz_1e21_V_per_m2": 0.23, "asymmetry": 0.0}, "O1": {"Vzz_1e21_V_per_m2": 9.51, "asymmetry": 0.0, "isotope": "17O", "quadrupole_coupling_size_MHz": 5.88, "highest_NQR_line_MHz": 1.77}, "O2": {"Vzz_1e21_V_per_m2": 8.53, "asymmetry": 0.34, "isotope": "17O", "quadrupole_coupling_size_MHz": 5.28, "highest_NQR_line_MHz": 1.55}}}, "structure": {"cell": {"a": 5.278, "c": 8.971}, "sites": [["Rb", "2a", 0, 0, 0], ["Ga", "2b", "1/3", "2/3", 0.1924], ["Si", "2b", "1/3", "2/3", 0.8086], ["O", "2b", "1/3", "2/3", 0.989], ["O", "6c", 0.0243, 0.3953, 0.7503]], "relaxed_in": "r²SCAN", "starting_structure": "a calculated one, made by putting other elements into a structure from the Materials Project or the Crystallography Open Database and relaxing it with the learned potential PET-OMat"}, "ground_state": {"method": "r²SCAN", "program": "dft", "energy_above_hull_meV_per_atom": 6, "magnetic_order": "none"}, "notes_on_the_results": {"notes": ["By Löwdin's projections, Ga's p orbital along the axis of Vzz holds 0.43 electrons, and the two across it 0.43 each on average. These counts move charge from anions to cations, so they compare only between sites with like neighbours, and to about 0.03 electron. In our tests an imbalance of under 0.2 electron followed the gradient poorly.", "The remaining notes are on the crystal's structure and ground state.", "The crystal lies 6 meV per atom above another structure of this formula, one built by analogy with a form of RbAlSiO₄, in space group Pna2_1."]}, "run_times": {"this_property": ["r²SCAN single point with electric field gradients (14 atoms, 245 k-points): 12 s on 4 vCPUs (Intel Xeon).", "r²SCAN single point (14 atoms, 245 k-points): 16 s on 4 vCPUs (Intel Xeon).", "Together these used 1.9 vCPU-minutes."]}}